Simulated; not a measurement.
{"fragment": "SiH2OC(CH3)(CHC(CH3)(O))", "formula": "SiC5H9O2", "face": "CoSi(100)", "about": "Part of a network of reactions for the thermal atomic layer deposition of CoSi on itself. The slab was cut from the crystal at rev-vdW-DF2's lattice (a = 4.419 Å), and is 7.5 Å thick, with its lowest 50% of atoms held and Co and Si outermost. In rev-vdW-DF2 it had the lowest surface energy, by only 1 to 3%, of 29 endings of 6 low-index faces that aren't polar, each in its smallest cell, at chemical potentials midway between those of the film's equilibria with its two neighbouring solids. In rev-vdW-DF2's tests of this slab with Cl, CO and an adatom, a finer k-mesh than the energies' moved an energy of adsorption by up to 0.008 eV (0.5%), a wider cell (where the site was the same) by 0.005 eV (0.3%), and more held layers by 0.01 eV (0.7%), where the percentages are of those energies' mean size. The clean slab has no moment in rev-vdW-DF2, but r²SCAN+rVV10 has a magnetic state that is 20 meV an atom lower, which isn't used.", "method": "Plane-wave PAW DFT. rev-vdW-DF2 made the structures and vibrations, from starts that learned potentials proposed, and r²SCAN+rVV10, optB88-vdW and RPBE are single points on those structures. optB88-vdW is close kin to rev-vdW-DF2, so their agreement shows little, and RPBE has no dispersion, so it binds large fragments too weakly. A star marks what is adsorbed. Each fragment is alone in its cell on a clean face, where a film that grows is crowded and rough. Energies are electronic, with no zero-point energy unless they say so. The slab is Co48Si48, with its lowest 48 atoms held, in a cell of 1.17 nm² by 25 Å, with a dipole correction. Its k-mesh is 2×2 shifted for structures and 3×3 for energies, which are extrapolated from a Gaussian smearing of 0.2 eV. Each energy had a search for lower electronic states. rev-vdW-DF2's also tested for a magnet, and the other methods have spin only where it found one. Free molecules and solids were relaxed in rev-vdW-DF2 too, in cells and meshes of their own, and each method has one cutoff for them and the slab. Atoms count as bonded within 1.22 times the sum of their covalent radii plus 0.1 Å, and hollows of different stacking aren't told apart. Wavenumbers are with the slab held still, so by the reduced mass the stretch of a bond to one of its atoms is too low, by up to about half where that atom is much the lighter.", "search": "The learned potential PET-MAD relaxed 112 starts, which were made by docking it at random sites. It then tried 96 changes to the lowest. Another learned potential relaxed 144 more starts. DFT relaxed 5 of the proposed structures.", "known_errors": ["Against 9 binding energies of H, O and small molecules on Ru, Rh and Ir, derived from measurements, the mean absolute error was 0.33 eV (29% of the mean size) in rev-vdW-DF2, 0.49 (43%) in r²SCAN+rVV10, 0.33 (29%) in optB88-vdW and 0.29 (25%) in RPBE. In rev-vdW-DF2, all of them were too strong. RPBE's error is mostly that of NH₃ and two alkanes, which it binds too weakly or not at all. In rev-vdW-DF2, 7 differences between them of over 0.2 eV (0.61 on average) were 25% off, and 100% had the right sign. So rev-vdW-DF2 missed our pass mark (0.2 eV and 25%, with differences under 50% off and 85% right in sign). Trends between faces are barely tested. No measured case had a halogen, a precursor or a large ligand, or was on Mo or a compound.", "A random 75 early fragments were searched again, about three times as hard and from another seed. In rev-vdW-DF2 that found a state over 0.1 eV lower (3% of a mean formation energy) in 6 of them, by at most 0.8 eV. The larger ones among them had had about 50 to 65 starts on PET-MAD, where later ones have 112."], "first_starts_that_became_something_else_on_PET-MAD": {"cyclo[C(CH3)CHC(CH3)OSiH2O]*": 4, "SiHOC(CH3)(CHC(CH3)(O))* + H*": 3, "acac* + SiH2*": 2, "SiH2(C(CH3)(CHC(CH3)(O)))(O)*": 1, "others": 2}, "formation_energy_eV": {"reaction": "5 CH4(g) + 2 H2O(g) + SiH4(g) → SiH2OC(CH3)(CHC(CH3)(O))* + 9.5 H2(g)", "rev-vdW-DF2": 2.02, "r²SCAN+rVV10": 2.32, "optB88-vdW": 2.07, "RPBE": 4.91, "range": "2.89 eV, 102% of their mean size (0.30 eV without RPBE)", "signs": "agree"}, "in_rev-vdW-DF2": {"bonded": "C to 1 Co and 1 Si; O to 1 Si; C to 1 Co; C to 1 Si; Si to 2 Co and 2 Si; H to 1 Co", "bonds_to_the_slab_Å": {"C5–Co(s)": [2.08], "C5–Si(s)": [2.42], "O6–Si(s)": [1.72], "C7–Co(s)": [2.11], "C9–Si(s)": [2.0], "Si15–Co(s)": [2.25, 2.38], "Si15–Si(s)": [2.69, 2.75], "H17–Co(s)": [1.55]}, "own_bonds_Å": {"C1–C5": 1.5, "C5–O6": 1.43, "C5–C7": 1.42, "C7–C9": 1.5, "C9–C10": 1.52, "C9–O14": 1.43, "O14–Si15": 1.67, "Si15–H16": 1.49, "Si15–H17": 1.81}, "bader_charge_e": -1.24, "bader_charges_e": {"C1": 0.04, "C5": 0.36, "O6": -1.27, "C7": -0.14, "C9": -0.01, "C10": 0.03, "O14": -1.31, "Si15": 1.9}, "work_function_eV": {"clean": 4.79, "with_it": 4.71}, "d_band_centre_of_the_bonded_atoms_when_clean_eV": -1.15, "largest_move_of_a_slab_atom_Å": 0.2, "poses_and_their_eV_above_it_on_the_structures_mesh": [["C to 1 Co and 1 Si; O to 1 Si; C to 1 Co; C to 1 Si; Si to 2 Co and 2 Si; H to 1 Co", 0.0], ["O to 1 Si; C to 1 Co (×2); Si to 2 Co and 3 Si; H to 1 Co", 0.2], ["C to 1 Co (×2); O to 1 Si; Si to 2 Co and 2 Si; H to 1 Co", 0.21], ["O to 1 Co; C to 1 Co (×2); Si to 2 Co and 2 Si; H to 1 Co", 0.57]], "structure_Å": "C1 0.00 0.00 2.79; H2 -0.41 0.03 3.81; H3 1.03 -0.36 2.84; H4 -0.02 1.02 2.39; C5 -0.86 -0.90 1.96; O6 -2.20 -0.44 1.86; C7 -0.74 -2.31 1.82; H8 -1.71 -2.83 1.79; C9 0.39 -3.27 2.04; C10 0.03 -4.48 2.89; H11 0.84 -5.22 2.86; H12 -0.89 -4.96 2.52; H13 -0.12 -4.17 3.94; O14 1.59 -2.68 2.54; Si15 2.87 -2.78 1.47; H16 4.01 -2.29 2.30; H17 3.13 -4.56 1.57; Si(s) -2.34 -0.26 0.15; Co(s) -0.25 -1.33 0.01; Si(s) 0.71 -3.60 0.09; Co(s) 2.33 -2.02 -0.71; Si(s) 4.52 -2.90 -0.73; Co(s) 3.03 -4.49 0.02"}, "run_times": ["a search for a fragment's poses with the learned potential PET-MAD (113 atoms): 1,451 s on 16 vCPUs (AMD EPYC).", "relaxations with a learned potential, and not DFT (113 atoms): 37 s on one shared H100.", "rev-vdW-DF2 relaxation of a slab, 6 runs (96 to 113 atoms): 26 to 226 s each on 16 vCPUs (AMD EPYC).", "rev-vdW-DF2 single point on a slab, with a search for lower electronic states, 3 runs (96 to 113 atoms): 18 to 779 s each on 16 vCPUs (AMD EPYC).", "r²SCAN+rVV10 single point on a slab, with a search for lower electronic states, 2 runs (96 to 113 atoms): 173 to 255 s each on 16 vCPUs (AMD EPYC).", "optB88-vdW single point on a slab, with a search for lower electronic states, 2 runs (96 to 113 atoms): 42 to 81 s each on 16 vCPUs (AMD EPYC).", "RPBE single point on a slab, with a search for lower electronic states, 2 runs (96 to 113 atoms): 36 to 64 s each on 16 vCPUs (AMD EPYC).", "rev-vdW-DF2 force constants of an adsorbate by finite differences in the DFT code, 3 runs (113 atoms): 561 to 875 s each on 16 vCPUs (AMD EPYC, Intel Xeon)."]}